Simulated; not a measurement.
{"formula": "CaBi6V4O20", "space_group": "P-1", "property": "point defect", "of": {"defect": "Mo on V's site", "site": ["V", "2i", 0.0553, 0.2704, 0.7635]}, "method": {"name": "r²SCAN supercell at one k-point, searched from several starting structures in PBEsol, relaxed in VASP, given its energies by single points in our DFT code, corrected for its size, and set against HSE06's band edges", "program": "VASP 6.6.1 for the supercells' structures, with our DFT code for their energies, our DFT code for the band edges and the permittivity, and pydefect 0.10.1 for the correction", "known_error": "Twenty donors' levels were 0.15 eV from measured ones on average, but the seven deeper than 0.1 eV were 0.4 off and the worst 1.4; formation energies were 0.5 eV off for Schottky and Frenkel pairs, nearly all in halides, and a like calculation of neutral oxygen vacancies was 0.8 eV off. All those tests but the oxygen vacancies' had VASP's energies for the supercells, and not our DFT code's. The cells weren't relaxed again in our DFT code, which would usually change the energies only slightly."}, "notes": ["Where Mo has a partly filled d or f shell, its levels are less sure, since r²SCAN misplaces such a shell.", "Each charge's spin was chosen at a k-point that splits degenerate levels, and in PBEsol unless another came close there, so a higher one may be the true one. Only the nearest neighbours are listed, so longer bonds may be left out. In such a compound of Bi and V, HSE06's gap may be too wide as well as too narrow, and the levels' depths err with it. The edges' error also passes into the formation energies of charged states, and of those with a shallow or localised carrier.", "The remaining notes are on the crystal's structure and ground state.", "With spin–orbit coupling a gap in r²SCAN is usually too narrow, so it needn't be nearer the real one than the gap without."], "caution": "Some of these results are doubtful; see the notes after them.", "structure": {"cell": {"a": 7.069, "b": 7.882, "c": 9.441, "alpha": 106.35, "beta": 94.35, "gamma": 112.91}, "sites": [["Ca", "1a", 0, 0, 0], ["Bi", "2i", 0.1975, 0.7113, 0.6714], ["Bi", "2i", 0.3491, 0.1334, 0.5214], ["Bi", "2i", 0.4205, 0.7896, 0.0699], ["V", "2i", 0.0553, 0.2704, 0.7635], ["V", "2i", 0.3363, 0.3845, 0.2543], ["O", "2i", 0.0611, 0.8052, 0.4214], ["O", "2i", 0.0961, 0.2243, 0.2652], ["O", "2i", 0.1181, 0.8355, 0.1341], ["O", "2i", 0.1653, 0.5232, 0.8351], ["O", "2i", 0.2462, 0.1882, 0.7595], ["O", "2i", 0.3366, 0.9094, 0.8939], ["O", "2i", 0.3449, 0.2925, 0.0697], ["O", "2i", 0.3565, 0.6188, 0.3082], ["O", "2i", 0.4488, 0.9651, 0.6286], ["O", "2i", 0.4675, 0.6226, 0.6332]], "relaxed_in": "r²SCAN", "starting_structure": "a calculated one from the Materials Cloud three-dimensional crystals database, as copied in the data set Massive Atomic Diversity"}, "values": {"host_band_gap_eV": 3.98, "stable_charges": [1, 0, -1], "transition_levels": [{"charges": "+1/0", "above_valence_band_eV": null, "below_conduction_band_eV": null}, {"charges": "0/-1", "above_valence_band_eV": null, "below_conduction_band_eV": null}], "formation_energy_with_fermi_level_at_valence_band_top_eV": {"+1": -2.25, "0": null, "-1": 4.68}, "formation_energy_with_fermi_level_in_mid_gap_eV": -0.26, "growth_for_these_energies": {"favours_the_defect": "most", "chemical_potentials_from_elements_at_0_K_eV": {"Mo": -2.08, "V": -3.61}, "in_equilibrium_with": ["elemental Bi", "solid BiVO₄ from the Materials Project", "solid Bi₂MoO₆ from the Materials Project", "solid CaMoO₄ from the Materials Project"]}, "unpaired_electrons": {"+1": 0, "0": 1, "-1": 0}}, "ground_state": {"method": "r²SCAN", "program": "our DFT code", "energy_above_hull_meV_per_atom": 0, "magnetic_order": "none"}, "notes_on_the_results": {"notes": ["Charges from +1 to −1 were calculated, in a supercell of 93 atoms whose images lie 10.5 Å apart. There, at one mean-value k-point, away from Γ, VASP relaxed 13 defect structures with PBEsol, and then, with r²SCAN, the best at each charge that the defect held. A relaxation stops, often at its first step in the second functional, once it is predicted to gain under 4 meV more in the first or 8 meV in the second, and that gain is counted. One that runs out of steps may have up to 50 meV left. The size correction (after Kumagai and Oba) uses a static permittivity of 23 to 79 by axis. Of two sites it is on the one that is lowest at a charge of +1, by 0.19 eV in PBEsol. Its other charges were started only there, and on another site its levels may differ.", "Aligned by the mean electrostatic potential, HSE06's valence-band top lies 0.47 eV below r²SCAN's, and its conduction-band bottom 0.43 eV above r²SCAN's, whose gap is 3.08 eV with the supercell's settings. These values leave out spin–orbit coupling, which narrows the ground state's gap by 0.16 eV. Unless it is said below, a deep level stays put while those edges move, so its depth changes by that edge's shift.", "The formation energies and levels are from single points in our DFT code with r²SCAN, at the same k-point, on the structures that VASP relaxed: the perfect cell's and the defect's at charges of +1 and −1, and also as the trapped electron distorts it. The elements' energies are our DFT code's too, as the chemical potentials are. The structures, the spins, the orbitals that decide which states count and the relaxation that follows a capture are VASP's. So are r²SCAN's own gap and band edges above, and the energy by which the perfect crystal traps a carrier, which therefore compares only roughly with the energies here.", "The charges' crossing (+1/−1) lies 3.47 eV above the valence-band top.", "At a charge of +1, it has 4 O at 1.76 Å, where V had 4 O at 1.70 to 1.73 Å. At a charge of −1, it has 4 O at 1.78 to 1.87 Å, where V had 4 O at 1.70 to 1.73 Å, and one O atom has moved 1.0 Å off its site. At a charge of 0 the defect has the localised electron. 73% of its orbital is on one V. The V's 4 bonds to O, of 1.72 Å, lengthen by between 0.05 and 0.08 Å.", "The following capture's numbers are only for information, and aren't settled, since the energy of one of its two charges isn't. At a charge of 0 the defect can capture a hole from the valence-band top, which frees 3.33 eV. The atoms then move, by 2.7 amu^½ Å in mass-weighted distance, and give 0.84 eV to phonons, so the emission peaks at 2.48 eV. Of that relaxation, 0.25 eV is the correction for the cell's size, mostly for the ions' polarisation beyond it. The motion and its forces are only those within the cell. By the forces that set off that motion, the phonons' mean energy is 78 meV, and so the Huang–Rhys factor is 11. That makes the band 0.60 eV wide at half its height in the cold, and 0.63 eV at 300 K. The two states' parabolas cross 1.8 eV up, which is the classical barrier to capture without light. Any error in HSE06's gap passes into these energies.", "An electron traps itself beside it by 0.71 eV, and in the perfect crystal by 0.64 eV, both by VASP, so the defect hardly binds it, and the energy and levels at a charge of 0 aren't counted.", "These numbers aren't settled, and are only for information. With the Fermi level at the valence-band top, the formation energy came out at 1.08 eV at a charge of 0. A localised carrier's energy is from an orbital of the distorted cell without it, and moves with its band edge from r²SCAN to HSE06. Counted from the valence-band top, the runs put the level (+1/0) at 3.33 eV and the level (0/−1) at 3.60 eV.", "O₂ is taken as no richer than at 1000 K and 1 bar, and all else is at 0 K. With the Fermi level less than 2.25 eV above the valence-band top its energy is below zero, so it would form until it had pushed the Fermi level back.", "The remaining notes are on the crystal's structure and ground state.", "The ground state's band edges weren't searched for again with spin–orbit coupling, so its gap with that may be too wide.", "Without spin–orbit coupling, a wide gap in r²SCAN of an oxide of Bi is typically within about 10% of the measured edge of absorption."]}, "run_times": {"this_property": ["Our DFT code, r²SCAN single point (31 atoms, 24 k-points): 11 s on 16 vCPUs (AMD EPYC).", "Our DFT code, HSE06 single point with band energies (31 atoms, 18 k-points, bands at 4 k-points): 3.7 min on 16 vCPUs (AMD EPYC).", "Our DFT code, r²SCAN single point with band energies (31 atoms, 48 k-points, bands at 4 k-points): 14 s on 16 vCPUs (AMD EPYC).", "Our DFT code, r²SCAN DFPT Γ-point phonons, permittivity and Born charges with their ground state (31 atoms, 24 k-points, further k-points of its own for the field's response): 2.0 min on 16 vCPUs (AMD EPYC).", "Our DFT code, r²SCAN DFPT Γ-point phonons with their ground state (31 atoms, 100 k-points): 6.3 min on 16 vCPUs (AMD EPYC).", "pydefect, finite-size charge corrections, 22 runs: 2 to 6 s each on 4 vCPUs (AMD EPYC), summing to 70 s.", "Our DFT code, r²SCAN single point, 4 runs (93 atoms, 1 k-point): from 43 s (charged cell) to 2.6 min on 4 vCPUs (Intel Xeon), summing to 6.4 min.", "Our DFT code, r²SCAN single point with band energies (31 atoms, 48 k-points, bands at 13 k-points): 54 s on 4 vCPUs (Intel Xeon).", "Its runs, timed or not, include those on the perfect crystal, and any on an element, but not those behind its hull of competing phases."]}}